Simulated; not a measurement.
{"formula": "Ca2Pt3GeSi4", "space_group": "P-4m2", "property": "Bader charges", "method": {"name": "r²SCAN, with Bader's analysis of the density", "program": "our DFT code", "known_error": "In our tests on over 100 crystals, our DFT code's and VASP's mean charges of an element differed by 0.01 e in the median, and by about 0.3 e at most, in perchlorates, where our DFT code's match a calculation with all the electrons."}, "notes": ["Sites are numbered by element in the order of the structure's list, and are given only where an element's atoms differ by 0.05 e or more.", "A Bader charge is not an oxidation state: in a salt it's usually smaller, and in an alloy it also counts how the atoms share the space.", "Our own script averages the atoms' charges, and gives any maximum of the density on a bond between two like atoms of a non-metal or metalloid to those atoms.", "Electrons between the atoms, as in an electride, count as an atom's unless the density has a maximum there.", "The values leave out spin–orbit coupling."], "structure": {"cell": {"a": 4.205, "c": 10.007}, "sites": [["Ca", "2g", 0, 0.5, 0.2539], ["Pt", "1a", 0, 0, 0], ["Pt", "2g", 0, 0.5, 0.6227], ["Ge", "1b", 0.5, 0.5, 0], ["Si", "1c", 0.5, 0.5, 0.5], ["Si", "1d", 0, 0, 0.5], ["Si", "2g", 0, 0.5, 0.8602]], "relaxed_in": "r²SCAN", "starting_structure": "a calculated one from the Alexandria database"}, "values": {"mean_charges_e": {"Ca": 1.42, "Pt": -1.85, "Ge": -0.23, "Si": 0.73}, "charges_of_unlike_sites_e": {"Pt1": -1.33, "Pt2": -2.1, "Si1": 1.03, "Si2": 1.01, "Si3": 0.45}, "mean_basin_volumes_Å3": {"Ca": 13.0, "Pt": 25.9, "Ge": 18.7, "Si": 13.6}}, "ground_state": {"method": "r²SCAN", "program": "our DFT code", "energy_above_hull_meV_per_atom": 47, "magnetic_order": "none"}, "run_times": {"this_property": ["Our DFT code, r²SCAN single point with Bader charges (10 atoms, 486 k-points): 38 s on 4 vCPUs (AMD EPYC)."]}}